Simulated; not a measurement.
{"property": "capture of carriers at a defect's level", "host": "bixbyite In₂O₃", "formula": "In2O3", "space_group": "Ia-3", "defect": "Hf on a site of In next to a vacancy of In", "symbol": "Hf_In–v_In", "level": "(-1/-2)", "lies_on": "site 1 of In's 2 kinds (6 O at a mean 2.18 Å in the crystal) and site 2 of In's 2 kinds (6 O at a mean 2.19 Å in the crystal)", "series": ["Capture at the levels of Hf_In–v_In in bixbyite In₂O₃", "Capture at the (-1/-2) level of Hf_In in bixbyite In₂O₃, alone and with a neighbouring defect", "Capture at the (-1/-2) level of v_In in bixbyite In₂O₃, alone and with a neighbouring defect"], "method": "Every value is calculated by DFT, and not measured, in our plane-wave PAW DFT code. Each is under its method's name: the screened hybrid HSE06; DD-r²SCAN, which is r²SCAN with a share of 1/ε∞ = 0.232 of unscreened exact exchange; the middle-range hybrid HISS; or plain r²SCAN, whose gap is too narrow. The cell has 160 sites, on r²SCAN's lattice, with one mean-value k-point and smooth cutoffs centred on 510 eV (HSE06 and HISS) and 540 eV (DD-r²SCAN and r²SCAN). Each charge's start came from a search of many sites, shapes and spins in r²SCAN and HSE06, on an earlier build. HSE06 relaxed those starts. To find two states that a downhill path joins, one charge's structure is then given the other charge and relaxed. Each method relaxed both states at those spins, and followed each along the line through the minima, with closed shells kept unpolarised. Lower electronic states were searched for at both minima's structures, and not at the other points. The points take a looser SCF tolerance than the default, which moved a test's energy by under 0.2 meV. Where the carrier leaves its orbital on the defect, the difference of the two curves is extended as a straight line. Levels have Kumagai and Oba's correction (Phys. Rev. B 89, 195205), and count from that method's own band edges. The ions beyond the cell are added, as a second vibration that a point charge displaces, to the relaxation energies, Huang–Rhys factors, light, barriers and cross-sections. Cross-sections follow Alkauskas, Yan and Van de Walle (Phys. Rev. B 90, 075202), on each method's anharmonic curves. All take HSE06's electron–phonon coupling with the bands within 26 meV of the edge, uncorrected for the cell's charge, and a point charge's Sommerfeld factor at HSE06's harmonic mean mass. That analysis is by our own code. There is no spin–orbit coupling, dispersion term, vibrational entropy or narrowing of the gap by vibrations.", "lab_check": {"result": "This kind missed most of the marks that were set before it was compared with measurements. Only its levels passed. The figures are HSE06's, mostly for Si, Ge and GaN, and no gate oxide or silicon nitride was checked.", "levels": "Passed in HSE06 and DD-r²SCAN, and missed in the other two. 55 of 57 were found, and missed by 0.13 eV on average (10% of the gap), and by up to 0.67. DD-r²SCAN's missed by 0.13, HISS's by 0.18 and r²SCAN's by 0.28. Differences within a host missed by 0.14 eV, which is 90% of their mean size, though those over 0.2 eV had the right sign in 93% of pairs. The only three in oxides (Ga₂O₃ and ZnO) were all about 0.4 eV too shallow (34 to 71% of their depth). HSE06's gaps of GaN and AlN are 8% too narrow, and the other hybrids' 5 to 16% too wide. Oxides' gaps may be further off.", "relaxation_energies": "Missed. 20 were too large by 0.17 eV on average (53% of the measured mean), as an offset and not a factor, and the other hybrids' were larger still. In GaN about 0.07 eV of that comes from how the measured ones are defined. Changes within a host were good to 28%, and those over 0.1 eV had the right sign in 96% of pairs. Ten phonon energies were 37% too low, largely as they leave out the ions beyond the cell.", "light": "Missed. All 16 energies were too low, by 0.45 eV on average (17%; DD-r²SCAN's missed by 12% and HISS's by 11%) and by up to 1.3 in ZnO, though changes over 0.2 eV within a host all had the right sign. Ten widths in GaN were within 11% on average, but their order was unreliable.", "cross_sections": "Missed badly. 30 of 44 got a value. The 16 that release under three times their relaxation energy were off by a median factor of 10, and by up to 10⁵. The other 14 were off by a median factor of about 6,000, and by up to 10¹⁰ or more, nearly all too low, as were all 7 at attractive centres.", "barriers": "Missed. The cross-sections' own had a value for only 11, which missed by 0.02 eV on average, or as much as their size. Of the 16 classical barriers on the curves, 8 were under 0.1 eV, and the rest were 0.12 to 2.3 eV. So a high barrier or a small cross-section here doesn't show that the real capture is slow."}, "known_error": "A random sample, of 69 levels of 25 defects, was repeated in HSE06 in a cell about twice as large, at one k-point. In gaps over 2 eV the levels moved by 0.3% of the gap on average, the relaxation energies by 1.5% of their mean and the barriers by 5% of theirs. In narrower gaps those were 1.3%, 7% and 27%, the last mostly in a few cases. Cross-sections typically moved under twofold, but at worst by over 10⁵ (in Ge). By the later, fuller set of those repeats, about one in nine distances between the minima, and one in seven Huang–Rhys factors, moved by 10% or more. Searching 26 crossings in all coordinates changed their barriers by about 20% of their mean, and lowered 5 by over 0.1 eV. In a small cell, VASP's HSE06 repeated 172 sums of the two relaxation energies to 0.3% of their mean in the wider gaps, and to 0.5% in the narrower. In one more it ended in another electronic state, and was 55% higher. A barrier that rests on an extended curve is rough. Searching 61 defects again, with three times the random moves, found a lower state at 7 of their 183 stable charges (4%).", "definitions": "Q is the mass-weighted distance along the straight line from the higher charge's minimum (x = 0) to the lower's (x = 1). A charge's relaxation energy is its energy at the other's structure above its own minimum. Its phonon energy is from the cell's curvature along Q about that minimum, and its Huang–Rhys factor counts the phonons in its relaxation. A barrier on the curves is the least classical energy at which the two states meet, with the carrier at its band's edge. Tunnelling or a crossing off the line can make a real activation energy far lower, and a repulsive centre's field adds to it. Marcus's is (released − λ)²/4λ, for the mean relaxation energy λ, where the two are within twofold. A capture is inverted if it releases more than the final charge's relaxation energy. Light's energies are vertical ones, between the level and that band's edge. They're given where they lie in the gap and both charges keep the carrier on the defect, and don't show that it glows. A width is at half height, for a Gaussian. It takes one vibration along the line for all those in the cell, and so is narrower than they would give wherever soft and stiff ones both take part. A cross-section is for direct capture by many phonons alone, into one final structure, and is the coefficient over √(3kT/m), with the density-of-states mass. It leaves out capture through excited or hydrogen-like states, other vibrations, Auger capture and light, so a real one can be far larger. The carrier is taken to be in its band, though many oxides trap holes by themselves. A host's atom between the sites, with an empty site beside it, has sometimes just swung aside by about 1 Å, with its bonds whole. A small v is a vacancy.", "notes_with_values_in_HSE06_unless_they_name_another_method": ["In this host HSE06 traps a hole with no defect, about 0.12 eV from its band's edge. So a defect binds one only by as much as its level is deeper than that.", "Some of these results are doubtful; see the notes after them."], "band_gap_eV": {"HSE06": 2.6, "DD-r²SCAN": 3.52, "HISS": 3.55, "r²SCAN": 1.67}, "level_above_valence_band_eV": {"HSE06": 1.48, "DD-r²SCAN": 2.06, "HISS": 2.01, "r²SCAN": 0.84}, "distance_between_the_minima_u½Å": {"HSE06": 2.94, "DD-r²SCAN": 3.01, "HISS": 3.11, "r²SCAN": 2.41}, "longest_move_of_an_atom_Å": {"HSE06": 0.17, "DD-r²SCAN": 0.17, "HISS": 0.18, "r²SCAN": 0.16}, "part_of_each_relaxation_energy_from_ions_beyond_the_cell_eV": 0.22, "states": [{"charge": -1, "net_spin_μB": 1, "structure_in_HSE06": "One Hf lies on a 6-fold site of In, with 6 O at 1.97 to 2.24 Å. A 6-fold site of In is empty, 3.30 Å from the Hf.", "relaxation_energy_eV": {"HSE06": 0.93, "DD-r²SCAN": 1.12, "HISS": 1.25, "r²SCAN": 0.42}, "phonon_energy_meV": {"HSE06": 28, "DD-r²SCAN": 28, "HISS": 29, "r²SCAN": 23}, "Huang_Rhys_factor": {"HSE06": 29.0, "DD-r²SCAN": 35.0, "HISS": 39.0, "r²SCAN": 12.0}}, {"charge": -2, "net_spin_μB": 0, "structure_in_HSE06": "One Hf lies on a 6-fold site of In, with 6 O at 1.97 to 2.24 Å. A 6-fold site of In is empty, 3.31 Å from the Hf.", "relaxation_energy_eV": {"HSE06": 1.16, "DD-r²SCAN": 1.24, "HISS": 1.33, "r²SCAN": 0.83}, "phonon_energy_meV": {"HSE06": 32, "DD-r²SCAN": 33, "HISS": 33, "r²SCAN": 31}, "Huang_Rhys_factor": {"HSE06": 33.0, "DD-r²SCAN": 34.0, "HISS": 37.0, "r²SCAN": 23.0}}], "electron_capture": {"reaction": "Hf_In–v_In(-1) + e⁻ → Hf_In–v_In(-2)", "centre": "repulsive", "energy_released_eV": {"HSE06": 1.13, "DD-r²SCAN": 1.46, "HISS": 1.54, "r²SCAN": 0.83}, "barrier_on_the_curves_eV": {"HSE06": 0.0, "DD-r²SCAN": 0.01, "HISS": 0.01, "r²SCAN": 0.0}, "Marcus's_barrier_eV": {"HSE06": 0.0, "DD-r²SCAN": 0.02, "HISS": 0.01, "r²SCAN": 0.02}, "emitted_light_eV": {"DD-r²SCAN": 0.23, "HISS": 0.2}, "absorbed_light_that_frees_the_carrier_eV": {"HSE06": 2.05, "DD-r²SCAN": 2.58, "HISS": 2.79, "r²SCAN": 1.26}, "doubts_on_the_cross_section": "The coupling was taken at a minimum beyond the stretch over which the curves follow one orbital, so it may be another orbital's.", "direct_multiphonon_cross_section_at_300_K_cm²": {"HSE06": 2.4e-17, "DD-r²SCAN": 2.1e-17, "HISS": 2.3e-17, "r²SCAN": 1.6e-17}, "its_range_among_the_hybrids_in_decades": 0.1, "in_HSE06": {"coupling_eV_per_u½Å": 0.0082, "coupling_taken_at": "Hf_In–v_In(-2)", "Sommerfeld_factor_at_300_K": 0.035, "coefficient_at_300_K_cm³_per_s": 5.9e-10, "cross_section_cm²": {"150 K": 1.1e-17, "450 K": 2.9e-17}, "its_activation_energy_near_300_K_eV": 0.02}}, "hole_capture": {"reaction": "Hf_In–v_In(-2) + h⁺ → Hf_In–v_In(-1)", "centre": "attractive", "energy_released_eV": {"HSE06": 1.48, "DD-r²SCAN": 2.06, "HISS": 2.01, "r²SCAN": 0.84}, "barrier_rests_on_an_extended_curve_in": "HSE06, DD-r²SCAN, HISS and r²SCAN", "barrier_on_the_curves_eV": {"HSE06": 0.07}, "Marcus's_barrier_eV": {"HSE06": 0.05, "DD-r²SCAN": 0.16, "HISS": 0.1, "r²SCAN": 0.02}, "emitted_light_eV": {"HSE06": 0.55, "DD-r²SCAN": 0.94, "HISS": 0.76, "r²SCAN": 0.41}, "its_width_at_0_K_eV": {"DD-r²SCAN": 0.45, "HISS": 0.49, "r²SCAN": 0.31}, "absorbed_light_that_frees_the_carrier_eV": {"DD-r²SCAN": 3.29, "HISS": 3.34, "r²SCAN": 1.67}, "doubts_on_the_cross_section": "A value over 8.5e-15 cm² passes what s-wave scattering allows at 300 K, so it only shows that the capture is very fast.", "direct_multiphonon_cross_section_at_300_K_cm²": {"HSE06": 1.1e-13, "DD-r²SCAN": 1.1e-15, "HISS": 1.9e-14, "r²SCAN": 2.9e-14}, "its_range_among_the_hybrids_in_decades": 2.0, "in_HSE06": {"coupling_eV_per_u½Å": 0.014, "coupling_taken_at": "Hf_In–v_In(-1)", "Sommerfeld_factor_at_300_K": 65.0, "coefficient_at_300_K_cm³_per_s": 5.6e-07, "cross_section_cm²": {"150 K": 1.2e-13, "450 K": 1.1e-13}, "its_activation_energy_near_300_K_eV": 0.0}}, "agreement_between_methods": {"the_level_lies": {"in the gap's upper half": "HSE06, DD-r²SCAN, HISS and r²SCAN"}, "the_lower_barrier_on_the_curves_is": {"the electron's": "HSE06, DD-r²SCAN, HISS and r²SCAN"}, "the_electron's_capture_is": {"not inverted": "HSE06", "inverted": "DD-r²SCAN, HISS and r²SCAN"}, "the_hole's_capture_is": {"inverted": "HSE06, DD-r²SCAN, HISS and r²SCAN"}, "range_of_λ_among_the_hybrids_as_percent_of_its_mean": 21}, "atoms_in_HSE06": {"orbital_that_takes_the_carrier": "By Löwdin's projections at x = 0.5 and one k-point, which can make like atoms differ, it has 75% on O7 (mostly p), 7% on O12 (mostly p) and 5% on O11 (mostly p), and 3% on the half of the atoms that is furthest from the defect.", "bonds_and_near_distances_that_change_most_Å_from_-1_to_-2": ["In1–O7 2.301 → 2.118", "In2–O7 2.221 → 2.081", "O8–O7 3.692 → 3.826", "In3–O7 2.164 → 2.037", "O10–O7 3.024 → 3.133", "In2–O13 2.188 → 2.282", "O1–O7 4.894 → 4.985", "In4–O12 2.226 → 2.139", "O11–In5 2.203 → 2.133"], "shortest_distances_between_a_vacancy's_neighbours_Å": ["O–O 3.03 → 3.03 (2.83 in the perfect crystal)", "O–O 3.02 → 3.13 (2.83 in the perfect crystal)", "O–O 3.10 → 3.12 (2.83 in the perfect crystal)", "O–O 3.10 → 3.12 (2.83 in the perfect crystal)", "O–O 3.13 → 3.16 (2.83 in the perfect crystal)", "O–O 3.15 → 3.16 (2.83 in the perfect crystal)"], "columns": "atom | place at x = 0, in Å from the defect's middle | move to x = 1, in Å | moments at x = 0 and 1, in μB | Bader charges likewise", "nearest_atoms": ["Hf1 | 1.09 -0.02 -1.24 | 0.01 0.00 0.00 | 0.00 0.00 | 2.73 2.73", "O1 | 0.58 1.41 0.02 | 0.01 0.01 -0.01 | 0.00 0.00 | -1.31 -1.32", "O2 | 0.15 -1.57 -0.28 | 0.02 0.01 -0.01 | 0.00 0.00 | -1.33 -1.33", "O3 | 2.70 -0.85 -0.23 | 0.01 0.01 -0.01 | 0.00 0.00 | -1.36 -1.36", "O4 | 2.61 0.91 -2.40 | 0.01 0.00 -0.01 | 0.00 0.00 | -1.36 -1.36", "O5 | 0.38 -1.26 -2.90 | 0.01 0.00 0.00 | 0.00 0.00 | -1.36 -1.36", "O6 | -0.11 1.38 -2.51 | 0.01 0.00 0.00 | 0.00 0.00 | -1.35 -1.35", "O7 | -2.68 -1.39 2.36 | -0.01 -0.08 0.05 | 0.84 0.00 | -0.76 -1.29", "O8 | -2.53 1.14 -0.32 | -0.01 0.03 -0.03 | 0.00 0.00 | -1.29 -1.29", "O9 | 0.38 -1.12 2.81 | 0.01 -0.03 0.03 | 0.00 0.00 | -1.28 -1.29", "O10 | -2.25 1.58 2.73 | 0.00 0.04 -0.01 | 0.02 0.00 | -1.28 -1.29", "In1 | -1.01 -2.50 3.48 | -0.12 0.02 -0.06 | 0.01 0.00 | 1.98 1.97", "In2 | -3.31 0.15 3.85 | 0.06 -0.10 -0.11 | 0.01 0.00 | 1.97 1.97", "In3 | -3.68 -2.92 1.20 | 0.04 0.06 0.07 | 0.01 0.00 | 1.97 1.96", "O11 | -2.07 -1.39 4.96 | 0.04 0.00 0.09 | 0.04 0.00 | -1.30 -1.32", "O12 | -2.44 -4.01 2.68 | 0.00 -0.17 -0.03 | 0.06 0.00 | -1.29 -1.32", "O13 | -2.50 1.37 5.47 | -0.01 -0.01 -0.03 | 0.00 0.00 | -1.32 -1.32", "In4 | -1.09 -5.05 1.25 | -0.01 -0.03 -0.01 | 0.00 0.00 | 1.97 1.97", "In5 | -1.07 0.02 6.33 | -0.01 0.01 0.01 | 0.00 0.00 | 1.98 1.97"]}, "curves_in_HSE06": {"columns": "x | Q in u½Å | the cell's energy in eV above its own minimum, of Hf_In–v_In(-1) | of Hf_In–v_In(-2). Brackets mark a point that the curve leaves out, as one charge's electrons are changing their state there or before it, and a dash one that wasn't obtained.", "points": ["-1.90 | -5.59 | 2.587 | (5.792)", "-1.37 | -4.04 | 1.388 | (4.283)", "-0.88 | -2.60 | 0.591 | 2.950", "-0.42 | -1.24 | 0.137 | 1.799", "0.00 | 0.00 | 0.000 | 0.940", "0.25 | 0.74 | 0.049 | 0.545", "0.50 | 1.47 | 0.196 | 0.249", "0.75 | 2.21 | 0.432 | 0.064", "1.00 | 2.94 | (0.705) | 0.000", "1.37 | 4.03 | (0.931) | 0.153", "1.73 | 5.09 | – | 0.616", "2.08 | 6.13 | – | 1.418", "2.44 | 7.18 | – | 2.622"]}, "host_crystal": {"primitive_cell_Å": ["5.0785 5.0785 5.0785", "5.0785 -5.0785 -5.0785", "-5.0785 5.0785 -5.0785"], "supercell_matrix": [[-1, 1, 0], [-1, -1, -2], [-1, -2, -1]], "nearest_image_Å": 14.4, "means_over_directions_in_r²SCAN": {"optical_permittivity": 4.31, "static_permittivity": 10.5, "mean_longitudinal_optical_phonon_meV": 70}, "masses_of_one_band_and_valley_in_HSE06": {"electron": {"density_of_states": 0.22, "harmonic_mean": 0.22}, "hole": {"density_of_states": 5.0, "harmonic_mean": 4.4}}}, "notes_on_the_results": {"notes_with_values_in_HSE06_unless_they_name_another_method": ["Hf_In–v_In(-1) is never the lowest charge (a negative U), by at least 0.28 eV: +1 and -2 are equal at 1.76 eV from the valence band's edge, though their lowest states and its own aren't all on one kind of site.", "In HSE06 the carrier changes its orbital on the defect between the minima. The curves keep to one orbital, so barriers beyond that change are less sure."]}, "run_times": ["HSE06 relaxation and search for lower electronic states in our DFT code, 3 runs (159 atoms): 30 to 37 s each on one H100.", "HSE06 in our DFT code: both charges' relaxations, the points of both curves, and the searches for lower electronic states (159 atoms): 255 s on one H100.", "HSE06 relaxation of the perfect supercell, and band edges in the primitive cell, in our DFT code (160 atoms): 18 s on one H200.", "HSE06 electron–phonon couplings with the band edges in our DFT code (159 atoms): 267 s on one H100.", "DD-r²SCAN in our DFT code: both charges' relaxations, the points of both curves, and the searches for lower electronic states (159 atoms): 331 s on one H100.", "DD-r²SCAN relaxation of the perfect supercell, and band edges in the primitive cell, in our DFT code (160 atoms): 17 s on one H100.", "HISS in our DFT code: both charges' relaxations, the points of both curves, and the searches for lower electronic states (159 atoms): 335 s on one H100.", "HISS relaxation of the perfect supercell, and band edges in the primitive cell, in our DFT code (160 atoms): 38 s on one H200.", "r²SCAN in our DFT code: both charges' relaxations, the points of both curves, and the searches for lower electronic states (159 atoms): 1,869 s on 32 vCPUs (Intel Xeon Platinum 8259CL).", "r²SCAN relaxation of the perfect supercell, and band edges in the primitive cell, in our DFT code (160 atoms): 28 s on 32 vCPUs (AMD EPYC)."]}